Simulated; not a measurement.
{"formula": "ZrNCl", "space_group": "R-3m", "property": "electric field gradients and quadrupole couplings", "method": {"name": "r²SCAN+rVV10", "program": "dft", "known_error": "In our tests on 74 crystals, 83 quadrupole couplings of various elements lay typically 10% from the measured ones, and within 25% four times in five, though small ones can be far off."}, "notes": ["The gradients are for atoms at rest. Vzz is the tensor's principal value of largest size. A coupling is the size of eQVzz/h, for the isotope's tabulated quadrupole moment Q (Stone, IAEA, INDC(NDS)-0833, 2021).", "The remaining notes are on the crystal's structure and ground state.", "The gap in r²SCAN+rVV10 is typically 20 to 30% too narrow, by our tests."], "caution": "The crystal's structure or ground state is in some doubt; see the notes after the results.", "structure": {"cell": {"a": 3.605, "c": 27.67}, "sites": [["Zr", "6c", 0, 0, 0.1193], ["N", "6c", 0, 0, 0.1976], ["Cl", "6c", 0, 0, 0.3876]], "relaxed_in": "r²SCAN+rVV10", "starting_structure": "a measured one from the Crystallography Open Database"}, "values": {"sites": {"Zr": {"Vzz_1e21_V_per_m2": 4.89, "asymmetry": 0.0, "isotope": "91Zr", "quadrupole_coupling_size_MHz": 20.8, "highest_NQR_line_MHz": 6.25}, "N": {"Vzz_1e21_V_per_m2": -0.6, "asymmetry": 0.0, "isotope": "14N", "quadrupole_coupling_size_MHz": 0.295, "highest_NQR_line_MHz": 0.222}, "Cl": {"Vzz_1e21_V_per_m2": 1.4, "asymmetry": 0.0, "Vzz_axis": "along c", "isotope": "35Cl", "quadrupole_coupling_size_MHz": 2.76, "highest_NQR_line_MHz": 1.38}}}, "ground_state": {"method": "r²SCAN+rVV10", "program": "dft", "energy_above_hull_meV_per_atom": 0, "magnetic_order": "none"}, "notes_on_the_results": {"notes": ["By Löwdin's projections, Cl's p orbital along the axis of Vzz holds 1.80 electrons, and the two across it 1.82 each on average. These counts move charge from anions to cations, so they compare only between sites with like neighbours, and to about 0.03 electron. In our tests an imbalance of under 0.2 electron followed the gradient poorly.", "The remaining notes are on the crystal's structure and ground state.", "Learned potentials relaxed some other structures of this formula and put them higher, and DFT didn't calculate them, so one may still be lower."]}, "run_times": {"this_property": ["r²SCAN+rVV10 single point with electric field gradients (6 atoms, 432 k-points): 7 s on 4 vCPUs (AMD EPYC).", "r²SCAN+rVV10 single point (6 atoms, 432 k-points): 7 s on 4 vCPUs (AMD EPYC).", "Together these used 56 vCPU-seconds."]}}